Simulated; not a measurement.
{"formula": "Sr2Au4In3Ga", "space_group": "P-4m2", "property": "Bader charges", "method": {"name": "r²SCAN, with Bader's analysis of the density", "program": "our DFT code", "known_error": "In our tests on over 100 crystals, our DFT code's and VASP's mean charges of an element differed by 0.01 e in the median, and by about 0.3 e at most, in perchlorates, where our DFT code's match a calculation with all the electrons."}, "notes": ["Sites are numbered by element in the order of the structure's list, and are given only where an element's atoms differ by 0.05 e or more.", "A Bader charge is not an oxidation state: in a salt it's usually smaller, and in an alloy it also counts how the atoms share the space.", "Our own script averages the atoms' charges, and gives any maximum of the density on a bond between two like atoms of a non-metal or metalloid to those atoms.", "Electrons between the atoms, as in an electride, count as an atom's unless the density has a maximum there.", "The values leave out spin–orbit coupling."], "structure": {"cell": {"a": 4.69, "c": 11.027}, "sites": [["Sr", "2g", 0, 0.5, 0.2507], ["Au", "1a", 0, 0, 0], ["Au", "1b", 0.5, 0.5, 0], ["Au", "2g", 0, 0.5, 0.6245], ["In", "1c", 0.5, 0.5, 0.5], ["In", "2g", 0, 0.5, 0.8706], ["Ga", "1d", 0, 0, 0.5]], "relaxed_in": "r²SCAN", "starting_structure": "a calculated one from the Alexandria database"}, "values": {"mean_charges_e": {"Sr": 1.45, "Au": -1.08, "In": 0.4, "Ga": 0.24}, "charges_of_unlike_sites_e": {"Au1": -0.92, "Au2": -0.92, "Au3": -1.25}, "mean_basin_volumes_Å3": {"Sr": 20.4, "Au": 29.1, "In": 22.0, "Ga": 19.5}}, "ground_state": {"method": "r²SCAN", "program": "our DFT code", "energy_above_hull_meV_per_atom": 45, "magnetic_order": "none"}, "run_times": {"this_property": ["Our DFT code, r²SCAN single point with Bader charges (10 atoms, 384 k-points): 45 s on 4 vCPUs (AMD EPYC)."]}}